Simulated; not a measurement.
{"material": "amorphous Zr₆₀Al₂₈Hf₁₂ oxide", "family": "optical oxide films and glasses", "design": {"base": "Zr", "second": "Hf", "second_percent": 12, "third": "Al", "third_percent": 28, "fourth": null, "fourth_percent": 0}, "nominal_atomic_percent": {"Al": 9.79, "Hf": 4.2, "O": 65.03, "Zr": 20.98}, "method": "One cell of this glass, which learned potentials quenched from the melt and DFT then relaxed. One cell's values scatter about the glass's. Springs kept the hot anions from pairing. So fast a quench leaves more disorder than a real glass has, and the composition may really crystallise or unmix. VASP then calculated the cells in r²SCAN+rVV10 at one k-point, without spin. A cell counts as relaxed if no force is over 0.15 eV/Å. A learned potential proposes how the ions follow a strain or a field, and directions in which it slides are pinned. That can leave one cell's modulus a fifth too high. The moduli are Voigt's averages, an upper bound. Neighbours are counted within 1.32 times the cation's usual distance to its three nearest anions, and their means are over the cations. The mean bond length averages each kind of bond's median. The formation energy is from the elements' crystals and molecules, whose runs had their own cutoff and k-meshes, with no correction. The electrons' responses are plain r²SCAN's. The spectrum is of independent electrons on a finer mesh, with the empty bands raised by HSE06's shift. Tauc's line is fitted where α is 30,000 to 200,000 per cm, and no gap is given where it ends well below the cells' lowest transitions. The index is at 633 nm, from ε∞ in a finite field, with that spectrum's dispersion.", "check_against_measurements": {"summary": "Against measurements on dense films and bulk glasses of oxides and oxynitrides, this method's mean error, and its root-mean-square error in a change, were: density 1% low and 5% (45 cases); Young's modulus 18% low and 21% (29 cases); index 1% high and 3% (34 cases); dielectric constant κ 3% low and 37% (76 cases); Tauc gap 13% low and 23% (31 cases, and 1 with no value). Over amorphous materials of all sorts, they were 1% high and 2% for 50 bond lengths, and 1% high and 13% for 53 coordination numbers. No formation energy or thermal conductivity was compared.", "properties": {"density": {"bar": "met", "least_change_taken_as_resolved": "12%"}, "Young's modulus": {"bar": "missed, with an error in a change of 21% (23% among films), against a bar of 11% and 64% for predicting no change", "least_change_taken_as_resolved": "26%"}, "refractive index": {"bar": "missed, with an error in a change of 4.1% among films, against a bar of 3.5% and 19% for predicting no change", "least_change_taken_as_resolved": "7%"}, "dielectric constant κ": {"bar": "missed, with an error in a change of 37% (45% among films), against a bar of 15% and 90% for predicting no change", "least_change_taken_as_resolved": "57%"}, "Tauc gap": {"bar": "missed, with an error in a change of 23%, against a bar of 9% and 39% for predicting no change", "least_change_taken_as_resolved": "26%"}, "mean bond length": {"bar": "missed, with an error in a change of 2.7% among films, against a bar of 2% and 22% for predicting no change", "least_change_taken_as_resolved": "4%"}, "mean coordination number": {"bar": "missed, with an error in a change of 13% (15% among films), against a bar of 10% and 69% for predicting no change", "least_change_taken_as_resolved": "17%"}}}, "known_limit": "In the comparison with measurements, five of nine films with much La or Zr had a calculated κ of 1.6 to 1.8 times the measured one, though two of LaLuO₃ had a third too little. So a rise in κ that comes from adding either may not be real.", "atoms_in_the_cell": {"Al": 10, "Hf": 4, "O": 65, "Zr": 21}, "density_g_per_cm3": 5.374, "youngs_modulus_gpa": 126.72, "mean_coordination": 5.886, "mean_bond_length_angstrom": 2.043, "formation_energy_ev_per_atom": -3.553, "static_dielectric_constant": 18.915, "refractive_index": 2.043, "tauc_gap_ev": 5.493, "bulk_modulus_gpa": 97.147, "shear_modulus_gpa": 49.4, "electronic_dielectric_constant": 4.05, "hse06_gap_between_levels_at_gamma_ev": 5.292, "failures": [], "structure_from_the_learned_potential": {"cubic_cell_side_angstrom": 10.674, "positions_angstrom": {"Al": [[0.108, 4.487, 8.933], [0.913, 0.662, 6.338], [9.663, 7.318, 10.477], [9.468, 9.991, 9.48], [3.316, 7.901, 6.269], [8.956, 0.169, 4.693], [8.509, 3.364, 10.619], [6.22, 5.148, 10.454], [10.092, 1.334, 1.526], [5.287, 6.409, 5.274]], "Hf": [[3.233, 3.907, 3.938], [9.016, 9.143, 2.399], [6.386, 9.325, 5.012], [4.213, 8.258, 2.755]], "O": [[8.293, 4.602, 1.209], [2.571, 7.339, 1.913], [10.256, 6.875, 4.925], [1.917, 0.792, 7.761], [9.556, 0.504, 3.033], [6.683, 6.022, 6.291], [2.576, 2.32, 2.904], [8.28, 1.128, 6.01], [2.374, 0.415, 5.292], [5.99, 6.322, 1.191], [8.583, 0.604, 8.696], [6.848, 6.541, 9.514], [6.95, 2.881, 3.319], [1.619, 4.208, 10.12], [4.958, 8.878, 0.976], [10.651, 3.079, 1.79], [7.066, 0.454, 3.967], [0.004, 9.338, 8.317], [8.834, 7.013, 7.155], [8.514, 1.88, 0.888], [4.753, 9.787, 3.979], [2.629, 9.766, 10.247], [6.077, 9.056, 9.186], [5.809, 7.511, 3.863], [8.577, 8.451, 9.602], [6.233, 1.024, 10.436], [6.601, 2.125, 7.763], [10.415, 10.214, 5.622], [5.849, 3.651, 0.988], [5.568, 0.277, 6.222], [1.423, 7.771, 6.707], [4.003, 3.132, 7.818], [1.392, 4.776, 7.693], [8.005, 5.516, 3.682], [3.61, 2.031, 10.601], [7.34, 9.837, 1.532], [10.611, 2.132, 6.526], [4.706, 4.782, 9.598], [9.914, 10.187, 0.575], [2.63, 6.719, 9.36], [8.654, 7.51, 1.269], [4.569, 2.205, 4.724], [2.722, 4.608, 1.833], [4.874, 0.905, 1.957], [3.377, 9.103, 7.54], [8.419, 9.066, 4.356], [1.746, 5.164, 4.428], [4.619, 0.695, 8.661], [9.697, 4.463, 7.283], [3.016, 7.77, 4.491], [5.271, 8.05, 6.246], [10.329, 5.809, 9.981], [4.953, 5.02, 4.078], [2.464, 3.05, 5.668], [7.649, 3.618, 6.025], [7.52, 9.279, 6.861], [0.665, 7.976, 10.667], [1.121, 0.978, 1.055], [7.193, 3.836, 9.546], [3.846, 6.104, 6.502], [0.329, 6.021, 2.102], [0.315, 8.716, 2.789], [9.781, 3.091, 9.412], [9.918, 4.101, 4.585], [2.866, 9.915, 2.367]], "Zr": [[3.515, 0.694, 3.657], [5.341, 2.719, 9.438], [3.325, 5.066, 8.154], [2.085, 2.846, 0.933], [1.24, 7.047, 3.7], [6.447, 4.795, 2.565], [4.409, 0.07, 0.074], [9.704, 4.638, 2.651], [1.736, 6.034, 0.49], [6.92, 7.528, 7.753], [1.931, 8.613, 8.723], [6.574, 2.083, 5.231], [0.733, 3.944, 5.944], [10.194, 8.326, 6.421], [6.614, 0.076, 8.088], [6.753, 8.129, 0.289], [1.306, 9.594, 1.16], [8.57, 5.42, 5.699], [8.727, 2.542, 7.542], [6.828, 1.257, 1.929], [3.606, 1.287, 6.936]]}}, "structure_relaxed_by_dft": {"cubic_cell_side_angstrom": 10.678, "positions_angstrom": {"Al": [[0.112, 4.488, 8.931], [0.905, 0.666, 6.323], [9.664, 7.313, 10.478], [9.471, 9.999, 9.486], [3.309, 7.903, 6.265], [8.943, 0.174, 4.7], [8.539, 3.36, 10.628], [6.245, 5.148, 10.454], [10.095, 1.327, 1.531], [5.282, 6.411, 5.274]], "Hf": [[3.231, 3.907, 3.948], [9.033, 9.131, 2.413], [6.381, 9.319, 5.016], [4.227, 8.262, 2.74]], "O": [[8.291, 4.597, 1.21], [2.577, 7.358, 1.902], [10.256, 6.881, 4.917], [1.896, 0.775, 7.764], [9.546, 0.502, 3.035], [6.679, 6.022, 6.29], [2.591, 2.324, 2.903], [8.267, 1.123, 6.028], [2.368, 0.414, 5.29], [6.003, 6.337, 1.188], [8.571, 0.602, 8.706], [6.904, 6.527, 9.526], [6.936, 2.876, 3.307], [1.634, 4.221, 10.118], [4.977, 8.896, 0.968], [10.639, 3.082, 1.779], [7.08, 0.447, 3.987], [10.669, 9.337, 8.313], [8.842, 7.005, 7.151], [8.52, 1.872, 0.884], [4.769, 9.793, 3.959], [2.62, 9.773, 10.24], [6.094, 9.031, 9.171], [5.818, 7.515, 3.863], [8.587, 8.459, 9.612], [6.227, 1.02, 10.452], [6.584, 2.126, 7.761], [10.406, 10.227, 5.615], [5.83, 3.687, 0.967], [5.557, 0.268, 6.228], [1.419, 7.79, 6.692], [3.976, 3.116, 7.848], [1.391, 4.772, 7.694], [8.006, 5.515, 3.681], [3.614, 2.047, 10.63], [7.349, 9.825, 1.555], [10.608, 2.133, 6.519], [4.744, 4.807, 9.567], [9.923, 10.195, 0.582], [2.622, 6.732, 9.349], [8.667, 7.51, 1.271], [4.561, 2.21, 4.735], [2.717, 4.62, 1.843], [4.894, 0.92, 1.976], [3.377, 9.126, 7.523], [8.426, 9.065, 4.369], [1.742, 5.165, 4.429], [4.612, 0.685, 8.687], [9.697, 4.462, 7.294], [3.033, 7.776, 4.482], [5.264, 8.05, 6.246], [10.332, 5.806, 9.985], [4.946, 5.033, 4.079], [2.461, 3.049, 5.676], [7.656, 3.61, 6.026], [7.525, 9.273, 6.861], [0.654, 7.979, 10.672], [1.129, 0.978, 1.086], [7.218, 3.814, 9.553], [3.834, 6.102, 6.496], [0.332, 6.035, 2.102], [0.33, 8.731, 2.801], [9.805, 3.082, 9.417], [9.916, 4.101, 4.586], [2.901, 9.931, 2.328]], "Zr": [[3.525, 0.691, 3.658], [5.342, 2.721, 9.452], [3.327, 5.062, 8.162], [2.072, 2.859, 0.945], [1.247, 7.051, 3.708], [6.447, 4.794, 2.563], [4.383, 0.087, 0.094], [9.705, 4.655, 2.659], [1.734, 6.048, 0.483], [6.932, 7.524, 7.761], [1.932, 8.632, 8.704], [6.571, 2.082, 5.229], [0.729, 3.949, 5.949], [10.173, 8.337, 6.416], [6.606, 0.074, 8.09], [6.763, 8.13, 0.285], [1.311, 9.594, 1.158], [8.566, 5.415, 5.708], [8.721, 2.538, 7.554], [6.849, 1.222, 1.93], [3.599, 1.273, 6.957]]}}, "run_times": ["melt and quench on the learned potential PET-MAD-S 1.6 (with VASP's single points, to correct its pressure), 6 runs (100 to 103 atoms): 2,697 to 6,502 s each on 4 vCPUs (AMD EPYC, Intel Xeon).", "r²SCAN+rVV10 relaxation in VASP, 6 runs (100 to 103 atoms): 273 to 1,243 s each on 16 vCPUs (AMD EPYC, Intel Xeon).", "r²SCAN response to a field in VASP, 4 runs (100 to 103 atoms): 989 to 1,788 s each on 16 vCPUs (AMD EPYC, Intel Xeon).", "r²SCAN+rVV10 force constants in VASP, 4 runs (100 to 103 atoms): 496 to 670 s each on 16 vCPUs (AMD EPYC).", "r²SCAN+rVV10 elastic constants in VASP, 6 runs (100 to 103 atoms): 815 to 1,035 s each on 16 vCPUs (AMD EPYC, Intel Xeon).", "HSE06 levels in VASP, 4 runs (100 to 103 atoms): 262 to 296 s each on 16 vCPUs (AMD EPYC).", "r²SCAN optical spectrum in VASP, 4 runs (100 to 103 atoms): 618 to 852 s each on 16 vCPUs (AMD EPYC, Intel Xeon)."]}